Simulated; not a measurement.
{"formula": "La3BeAlS7", "space_group": "P6_3", "property": "point defect", "of": {"defect": "Al on Be's site"}, "method": {"name": "HSE06 supercell at one k-point, with the atoms held where r²SCAN left them after a search in PBEsol, and corrected for its size", "program": "VASP 6.6.1, with our DFT code for the band gap and the permittivities, and pydefect 0.10.1 for the correction"}, "notes": ["Charges from +1 to −1 were calculated, in a supercell of 48 atoms whose images lie 10.2 Å apart. There, at one mean-value k-point, away from Γ, VASP relaxed ten defect structures with PBEsol, and then, with r²SCAN, the best at each charge that the defect held. A relaxation stops, often at its first step in the second functional, once it is predicted to gain under 4 meV more in the first or 8 meV in the second, and that gain is counted. One that runs out of steps may have up to 50 meV left. The size correction (after Kumagai and Oba) uses a static permittivity of 16.6 to 19.7 by axis.", "Only the nearest neighbours are listed, so longer bonds may be left out.", "The remaining notes are on the crystal's structure and ground state.", "The gap in r²SCAN is typically 20 to 30% too narrow, by our tests."], "caution": "Some of these results are doubtful; see the notes after them.", "structure": {"cell": {"a": 10.198, "c": 5.989}, "sites": [["La", "6c", 0.1411, 0.3916, 0], ["Be", "2b", "1/3", "2/3", 0.4126], ["Al", "2a", 0, 0, 0.2956], ["S", "2b", "1/3", "2/3", 0.7633], ["S", "6c", 0.0785, 0.2153, 0.5527], ["S", "6c", 0.1125, 0.5925, 0.2845]], "relaxed_in": "r²SCAN", "starting_structure": "a calculated one from the Materials Project"}, "values": {"host_band_gap_eV": 3.01, "stable_charges": [1, 0], "transition_levels": [{"charges": "+1/0", "above_valence_band_eV": 2.96, "below_conduction_band_eV": 0.05, "kind": "shallow donor"}]}, "ground_state": {"method": "r²SCAN", "program": "our DFT code", "energy_above_hull_meV_per_atom": 66, "magnetic_order": "none"}, "notes_on_the_results": {"notes": ["VASP then ran HSE06 on two of the defect's structures and on the perfect cell, with the atoms held. Those are the states that were stable in r²SCAN or might become so, and the hybrid hasn't tested any other charge. The valence-band top is the perfect cell's highest level, moved by r²SCAN's step from its k-point to the true top, and the gap of 3.0 eV is HSE06's by our DFT code.", "As the Fermi level rises through the gap, the defect's charge goes from +1 to 0. (+1/0) is shallow: no deeper state of its electron was found, and a hydrogen-like model with a calculated band mass of 1.1 free-electron masses binds it by roughly 0.047 eV. No negative state was found to be stable in the gap.", "Counting from the valence-band top, the study from r²SCAN's energies, in the same gap, has (+1/0) shallow, about 0.047 eV from the conduction-band bottom by a hydrogen-like model.", "At a charge of +1, it has 4 S at 2.20 to 2.23 Å, where Be had 4 S at 2.10 to 2.13 Å.", "In HSE06 some of the charge is in a band at a charge of 0, so that state is left out.", "Much of the conduction-band bottom lies on La, whose 4f levels r²SCAN misplaces, so the defect's levels are less sure than usual. At a charge of −1 the extra electrons spread widely from each of the search's usual starting structures that settled in PBEsol, whose conduction band lies too low. So four distorted starting structures were relaxed again at a k-point where that band lies 0.11 eV higher. None gave a settled structure with those electrons localised in the gap. A DX centre isn't ruled out.", "These further numbers aren't settled. A state at a charge of 0 isn't counted, since some of the charge is in a band. If it is counted, then by HSE06's own states, at +1 and 0, (+1/0) lies 0.10 eV below the conduction-band bottom. The energy of so spread an electron depends on the cell. At its one k-point, the perfect crystal's lowest empty level lies 0.16 eV above the conduction-band bottom, and the electron gains up to 0.12 eV by exchange with itself.", "A shallow level's depth isn't the hybrid's own, since the model takes its mass and permittivity from the study in r²SCAN. HSE06 often makes so wide a gap too narrow, by a few tenths of an eV or, in the widest, by over 2 eV, so levels may lie further from one edge or both than is given, and one just inside the true gap may be missed.", "The remaining notes are on the crystal's structure and ground state.", "The crystal lies 66 meV per atom above another structure of this formula, one from the Materials Project in space group P6_3 too but with its atoms arranged differently."], "on_the_method": {"known_error": "This sort of defect wasn't checked systematically, but donors' levels deeper than 0.1 eV were 0.3 eV from measured ones on average, and anion vacancies' 0.5 eV."}}, "run_times": {"this_property": ["Our DFT code, r²SCAN single point (24 atoms, 36 k-points): 31 s on 4 vCPUs (Intel Xeon).", "Our DFT code, HSE06 single point with band energies (24 atoms, 36 k-points, bands at 2 k-points): 1.7 min on 32 vCPUs (AMD EPYC).", "Our DFT code, r²SCAN single point with band energies (24 atoms, 45 k-points, bands at 4 k-points): 39 s on 4 vCPUs (Intel Xeon).", "Our DFT code, r²SCAN DFPT Γ-point phonons, permittivity and Born charges with their ground state (24 atoms, 45 k-points, further k-points of its own for the field's response): 2.8 min on 16 vCPUs (Intel Xeon).", "pydefect, finite-size charge corrections, 11 runs: 2 s each on 4 vCPUs, summing to 22 s.", "Its runs, timed or not, include those on the perfect crystal, and the semilocal search for the defect's structures."]}}